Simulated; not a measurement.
{"material": "amorphous Sc₂O₃", "defect": "C in place of Sc", "method": "These results are calculated by density functional theory, in the hybrid HSE06 unless a key names another functional. The film is modelled by 6 periodic cells, with no surface, which were chosen from 11 for a low energy and a wide gap. First the learned potential PET-MAD-S 1.6 quenched them from the melt at about 300 K/ps, with springs to keep hot anions from pairing. r²SCAN then aged each by keeping whichever of over 100 local disturbances lowered it, and r²SCAN+rVV10 relaxed it to zero stress. Plain r²SCAN then relaxed its atoms once more. Each site is a random Sc atom of a cell. The film only relaxes about the defect, and isn't melted or annealed with it, so an impurity that was there during growth may be bonded otherwise. Our plane-wave PAW DFT code relaxed each charge at fixed volume and spin, first in r²SCAN (500 eV) from distorted starts and from the neighbouring charges' structures, and then in HSE06 (450 eV) from the best of those, at Γ. Spin–orbit coupling and zero-point motion are left out. Charged cells have Kumagai and Oba's correction, and vertical levels that of Gake et al., both in our own code, with the film's dielectric constants from perturbation theory in r²SCAN, at Γ in one to three of its cells.", "known_error": "In our tests, mostly on vacancies, H and main-group guests in oxides and nitrides, a site's thermodynamic level in HSE06 moved by 0.05 eV in VASP at the same structures (root mean square), by 0.2 in a cell four times as large, and by 0.2 with 60% more starts, which moved a mean of six sites by 0.1. Most hardly moved, and a few by 1 eV or more. Those starts moved HSE06's vertical levels by 0.4 eV, and formation energies in both HSE06 and r²SCAN by 0.2, apart from two sites in Si₃N₄. Where we compared them, HSE06's gaps of such cells lay from about 1.5 eV under measured ones (SiO₂ and AlN) to about 1 over (Nb₂O₅), so whether a level near an edge is in a real film's gap isn't settled.", "check_against_measurements": "In HSE06, eleven vertical levels in amorphous oxides were 0.9 eV from measured absorption, photoemission and detrapping energies (root mean square), which misses our bar of 0.6, though an absorption also has the attraction that these leave out. The error in a change was 1.2 eV, against 2.1 for predicting none. HSE06's thermodynamic levels in two silicate glasses failed against redox potentials in melts: under 80% of pairs were in order, and changes were worse than predicting none. A melt compensates each charge and these cells don't, and the errors follow the defect's charge, by about 1 eV for each unit.", "definitions": "A level is the Fermi level at which two relaxed charges are equal in energy, whatever barrier lies between them. A vertical level keeps the atoms of its first charge, and has no attraction between electron and hole. Each method's edges are its own highest filled and lowest empty levels of the same cell with nothing added. They can be tail states, and they and the film's own traps can lie on the miscoordinated atoms that a fast quench leaves. U is the level at which a charge gains an electron less that at which it loses one. It is given only at sites where every carrier is on or beside the defect, and the spin on the C changes in both steps with no bond between anions made or broken, so its mean needn't be the difference of the mean levels. A carrier counts as spread if under about half of it lies in a sphere of 15 atoms' volume. So small a cell can't hold a shallow, hydrogen-like state. A state with no unpaired electron is spin-restricted. Each method has its own state of each charge, which is the lowest that it found, except that one with a spread carrier has to be 0.7 eV lower to count, and one with a carrier trapped elsewhere 0.5 eV. Charges that weren't tried can be lower, as the film itself can trap further carriers. A bond is any contact within 0.45 Å of the covalent radii's sum that no third atom bridges at over 80°. Formation energies have the Fermi level at the method's own valence edge, and exchange atoms with graphite and hcp Sc. They leave out what the glass itself gained, where undoing the defect shows a gain. If the C held all the change, its formal valence would be the charge plus 3. An atom's spin or share is that in its Voronoi cell.", "charges_tried": ["+1", "0", "−1"], "site": "2 of 6", "place_angstrom": [9.34, 5.32, 5.41], "bonds_of_the_Sc_that_was_there_in_r2scan": "O at 2.04, O at 2.09, O at 2.11, O at 2.12, O at 2.22, O at 2.23 Å", "the_host_cells_atoms_by_number_of_bonds_in_r2scan": {"O": {"3": 11, "4": 45, "5": 7}, "Sc": {"5": 8, "6": 30, "7": 4}}, "structure_before_relaxing_made_from_the_r2scan_host": {"lattice_angstrom": [[10.679, -0.24, -0.028], [-0.235, 10.701, 0.098], [-0.025, 0.101, 10.913]], "positions_angstrom": {"O1": [5.92, 8.95, 7.25], "O2": [6.5, 0.96, 1.56], "O3": [4.73, 3.15, 10.09], "O4": [3.81, 9.25, 5.46], "O5": [9.81, 4.94, 9.51], "O6": [1.84, 2.61, 9.66], "O7": [7.62, 6.35, 4.8], "O8": [2.94, 4.02, 7.15], "O9": [4.9, 6.62, 2.49], "O10": [10.43, 7.69, 9.77], "O11": [0.27, 3.4, 7.5], "O12": [9.78, 7.19, 1.46], "O13": [8.66, 9.43, 6.65], "O14": [5.4, 3.87, 2.18], "O15": [4.37, 1.11, 4.86], "O16": [0.79, 4.89, 5.34], "O17": [3.0, 8.47, 8.51], "O18": [10.64, 4.6, 1.45], "O19": [6.37, 9.04, 4.39], "O20": [2.04, 5.55, 9.33], "O21": [6.69, 1.15, 6.98], "O22": [1.56, 1.5, 5.84], "O23": [7.28, 8.79, 1.49], "O24": [6.85, 0.42, 9.81], "O25": [7.48, 5.99, 2.14], "O26": [5.34, 8.42, 10.46], "O27": [2.29, 5.14, 2.94], "O28": [6.1, 3.7, 5.0], "O29": [8.24, 4.05, 6.85], "O30": [1.29, 0.36, 8.32], "O31": [7.5, 6.68, 7.44], "O32": [1.8, 9.59, 10.68], "O33": [0.9, 9.57, 5.97], "O34": [9.41, 0.89, 8.47], "O35": [2.54, 3.85, 0.85], "O36": [9.06, 3.63, 4.31], "O37": [9.48, 1.37, 5.72], "O38": [9.7, -0.19, 11.23], "O39": [3.92, 1.31, 7.78], "O40": [8.08, 3.59, 1.12], "O41": [8.03, 8.69, 9.21], "O42": [1.45, 1.08, 0.92], "O43": [2.27, 7.43, 3.95], "O44": [7.36, 2.96, 9.67], "O45": [1.53, 10.26, 3.21], "O46": [9.19, 9.48, 3.32], "O47": [4.82, 6.32, 5.17], "O48": [4.97, 6.29, 7.97], "O49": [2.33, 6.69, 6.5], "O50": [10.19, 6.74, 4.07], "O51": [10.32, 6.41, 6.93], "O52": [7.57, 6.5, 10.36], "O53": [10.01, 2.49, 10.49], "O54": [8.98, 1.26, 2.2], "O55": [6.88, 1.05, 4.25], "O56": [2.14, 6.92, 0.93], "O57": [3.67, 1.61, 2.14], "O58": [4.33, 9.41, 2.17], "O59": [0.57, 2.4, 3.29], "O60": [5.45, 3.69, 7.64], "O61": [4.99, 5.65, 10.79], "O62": [4.11, 0.42, 10.58], "O63": [3.42, 3.53, 4.47], "Sc64": [9.56, 3.13, 2.46], "Sc65": [4.39, 2.8, 6.05], "Sc66": [9.19, 6.71, 8.6], "Sc67": [2.61, 10.26, 1.5], "Sc68": [2.02, 2.23, 7.72], "Sc69": [4.03, 4.77, 8.87], "Sc70": [5.4, 2.01, 3.08], "Sc71": [3.97, 7.75, 6.91], "Sc72": [6.36, 5.16, 6.64], "Sc73": [5.76, 1.93, 8.77], "Sc74": [3.26, 2.12, 0.15], "Sc75": [9.01, 8.55, 0.05], "Sc76": [5.55, 10.08, 0.5], "Sc77": [1.72, 7.7, 9.99], "Sc78": [8.94, 5.42, 0.62], "Sc79": [-0.39, 10.89, 6.84], "Sc80": [1.17, 5.24, 7.44], "Sc81": [2.37, 3.09, 2.8], "Sc82": [7.77, 2.39, 5.55], "Sc83": [7.61, 10.4, 8.22], "Sc84": [6.18, 7.11, 0.94], "Sc85": [0.82, 4.22, 10.56], "Sc86": [7.37, 8.13, 5.98], "Sc87": [0.87, 7.71, 5.48], "Sc88": [8.61, 7.55, 3.05], "Sc89": [3.53, 5.56, 1.33], "Sc90": [5.51, 10.53, 5.68], "Sc91": [6.29, 7.58, 8.94], "Sc92": [2.85, 10.33, 9.07], "Sc93": [9.14, 3.12, 8.57], "Sc94": [0.04, 0.42, 2.34], "Sc95": [6.23, 3.95, 0.29], "Sc96": [0.89, 6.57, 2.48], "Sc97": [4.29, 8.16, 3.73], "Sc98": [7.44, 10.43, 3.02], "Sc99": [6.1, 5.31, 3.58], "Sc100": [2.54, -0.04, 4.89], "Sc101": [2.83, 5.45, 4.86], "Sc102": [0.22, 2.91, 5.29], "Sc103": [8.21, 1.5, 0.21], "Sc104": [0.36, 1.0, 10.06], "C105": [9.34, 5.32, 5.41]}}, "gap_in_hse06_ev": 5.66, "gap_in_r2scan_ev": 4.41, "levels": [{"charges": "+1/0", "above_valence_edge_in_hse06_ev": 4.17, "below_conduction_edge_in_hse06_ev": 1.5, "above_valence_edge_in_r2scan_ev": 3.31}, {"charges": "0/−1", "above_valence_edge_in_hse06_ev": 3.32, "below_conduction_edge_in_hse06_ev": 2.34, "above_valence_edge_in_r2scan_ev": 2.43}, {"charges": "+1/−1", "above_valence_edge_in_hse06_ev": 3.75, "below_conduction_edge_in_hse06_ev": 1.92, "above_valence_edge_in_r2scan_ev": 2.87}], "vertical_levels": [{"from_charge": "0", "to_charge": "+1", "above_valence_edge_in_hse06_ev": 1.84, "below_conduction_edge_in_hse06_ev": 3.82}, {"from_charge": "0", "to_charge": "−1", "above_valence_edge_in_hse06_ev": 5.26, "below_conduction_edge_in_hse06_ev": 0.41}, {"from_charge": "−1", "to_charge": "0", "above_valence_edge_in_hse06_ev": 0.31, "below_conduction_edge_in_hse06_ev": 5.36}], "u_by_charge_in_hse06_ev": {"0": -0.84}, "states_in_hse06": [{"charge": "+1", "unpaired_electrons": 0, "lowest_of_the_charges_tried_at_fermi_levels": "below 3.75 eV", "formation_energy_in_r2scan_ev": 6.21, "correction_included_in_hse06_ev": -0.07, "bonds_of_the_added_C": "O at 1.27, O at 1.28, O at 1.29 Å", "unpaired_electrons_tried_in_either_method": [0], "starts": {"HSE06": 1, "r²SCAN": 8}, "largest_force_ev_per_angstrom": 0.03, "relaxed_positions_of_atoms_that_moved_over_0.15_angstrom": {"O7": [7.47, 6.6, 4.62], "O10": [10.43, 7.61, 9.92], "O16": [0.63, 5.01, 5.16], "O29": [8.15, 3.78, 7.01], "O36": [9.43, 4.2, 4.14], "O37": [9.46, 1.44, 5.58], "O43": [2.11, 7.47, 3.93], "O47": [4.74, 6.51, 5.05], "O50": [10.14, 6.34, 4.13], "O51": [10.58, 6.56, 7.13], "O63": [3.35, 3.65, 4.54], "Sc64": [9.7, 3.1, 2.28], "Sc72": [6.63, 5.03, 6.72], "Sc82": [7.66, 2.28, 5.72], "Sc88": [8.44, 7.53, 3.02], "Sc96": [1.0, 6.68, 2.33], "Sc101": [2.95, 5.64, 4.74], "C105": [10.25, 5.11, 4.47]}}, {"charge": "0", "unpaired_electrons": 1, "carriers": "on or beside the defect", "formation_energy_in_r2scan_ev": 9.52, "bonds_of_the_added_C": "O at 1.34, O at 1.35, O at 1.36 Å", "atoms_with_most_spin": [{"atom": "C105", "spin": 0.5}, {"atom": "O50", "spin": 0.11, "from_the_added_atom_angstrom": 1.4, "bonds": "C at 1.35, Sc at 2.19, Sc at 2.26, Sc at 2.31 Å"}, {"atom": "O36", "spin": 0.1, "from_the_added_atom_angstrom": 1.3, "bonds": "C at 1.34, Sc at 2.09, Sc at 2.35 Å"}], "unpaired_electrons_tried_in_either_method": [1], "starts": {"HSE06": 1, "r²SCAN": 14}, "largest_force_ev_per_angstrom": 0.033, "relaxed_positions_of_atoms_that_moved_over_0.15_angstrom": {"O7": [7.43, 6.58, 4.64], "O10": [10.4, 7.62, 9.95], "O16": [0.74, 5.07, 5.18], "O29": [8.14, 3.77, 7.03], "O36": [9.47, 4.21, 4.2], "O37": [9.47, 1.48, 5.56], "O47": [4.72, 6.5, 5.06], "O50": [10.15, 6.46, 4.2], "O51": [10.61, 6.61, 7.19], "Sc72": [6.64, 5.03, 6.71], "Sc82": [7.66, 2.29, 5.72], "Sc101": [2.92, 5.59, 4.78], "C105": [10.43, 5.14, 4.27]}}, {"charge": "−1", "unpaired_electrons": 0, "carriers": "on or beside the defect", "lowest_of_the_charges_tried_at_fermi_levels": "above 3.75 eV", "formation_energy_in_r2scan_ev": 11.95, "correction_included_in_hse06_ev": 0.25, "bonds_of_the_added_C": "O at 1.30, O at 1.31, Sc at 2.39 Å", "other_minima": [{"uncorrected_energy_over_this_in_hse06_ev": 0.23, "unpaired_electrons": 0}], "unpaired_electrons_tried_in_either_method": [0, 2], "starts": {"HSE06": 2, "r²SCAN": 25}, "largest_force_ev_per_angstrom": 0.016, "relaxed_positions_of_atoms_that_moved_over_0.15_angstrom": {"O1": [6.01, 8.81, 7.28], "O5": [10.07, 4.81, 9.16], "O7": [7.16, 6.32, 4.99], "O9": [4.72, 6.62, 2.39], "O10": [10.27, 7.3, 10.44], "O11": [0.28, 3.38, 7.33], "O12": [9.64, 7.2, 1.95], "O13": [8.84, 9.26, 6.88], "O16": [0.41, 5.28, 5.35], "O19": [6.87, 9.05, 4.49], "O21": [6.71, 0.94, 6.99], "O25": [7.32, 6.11, 2.32], "O29": [8.11, 3.65, 6.99], "O31": [7.67, 6.53, 7.63], "O32": [1.67, 9.56, 10.55], "O36": [9.02, 3.41, 4.33], "O41": [8.08, 8.57, 9.42], "O43": [1.91, 7.44, 4.02], "O47": [4.45, 6.47, 4.92], "O50": [9.81, 6.74, 4.82], "O51": [10.93, 6.96, 7.77], "O52": [7.45, 6.27, 10.52], "Sc66": [9.29, 6.72, 8.82], "Sc72": [6.72, 4.99, 6.65], "Sc75": [8.98, 8.57, 0.35], "Sc77": [1.56, 7.65, 9.89], "Sc78": [8.83, 5.57, 0.94], "Sc80": [1.09, 5.28, 7.68], "Sc83": [7.65, 10.28, 8.33], "Sc86": [7.49, 7.99, 6.17], "Sc87": [0.84, 7.78, 5.91], "Sc88": [8.28, 7.66, 3.34], "Sc89": [3.45, 5.55, 1.19], "Sc91": [6.32, 7.41, 9.02], "Sc97": [3.84, 8.05, 3.62], "Sc99": [5.9, 5.36, 3.67], "Sc102": [0.06, 2.91, 5.3], "C105": [10.43, 5.69, 4.39]}}]}